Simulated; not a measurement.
{"formula": "FeCoB", "space_group": "Fmmm", "property": "electric field gradients and quadrupole couplings", "method": {"name": "r²SCAN", "program": "dft", "known_error": "In our tests on 74 crystals, none a known magnet or with a U, 83 quadrupole couplings lay typically 10% from the measured ones, but small ones can be far off, and in four salts with nearly degenerate d orbitals Fe's Mössbauer splittings were mostly 1.6 to 3 times too large."}, "notes": ["The gradients are for atoms at rest. Vzz is the tensor's principal value of largest size. A coupling is the size of eQVzz/h, for the isotope's tabulated quadrupole moment Q (Stone, IAEA, INDC(NDS)-0833, 2021).", "The gradients are those of the magnetic state, whose order, uneven filling of the orbitals or slight distortion can give a site a gradient or an asymmetry that the structure's symmetry forbids. Where it makes a site's atoms differ, the largest is given. An NQR line leaves out the hyperfine field of that order, which would split it.", "The remaining notes are on the crystal's structure and ground state.", "r²SCAN puts the magnetic metals Cr, Fe and Co too low in energy beside many of their compounds, so one that has been made can seem unstable, most of all where that element is among its competing phases.", "r²SCAN can give a metal moments that are too large, or that the real one lacks, and can choose the wrong order."], "caution": "Some of these results are doubtful; see the notes after them.", "structure": {"cell": {"a": 4.163, "b": 7.084, "c": 7.185}, "sites": [["Fe", "8h", 0, 0.1645, 0], ["Co", "8i", 0, 0, 0.3334], ["B", "8f", 0.25, 0.25, 0.25]], "relaxed_in": "r²SCAN", "starting_structure": "a calculated one from the Materials Project"}, "values": {"sites": {"Fe": {"Vzz_1e21_V_per_m2": 4.09, "asymmetry": 0.34}, "Co": {"Vzz_1e21_V_per_m2": 0.94, "asymmetry": 0.99, "isotope": "59Co", "quadrupole_coupling_size_MHz": 9.53, "highest_NQR_line_MHz": 1.83}, "B": {"Vzz_1e21_V_per_m2": 0.78, "asymmetry": 0.24, "Vzz_axis": "along a (towards a neighbouring B)", "isotope": "11B", "quadrupole_coupling_size_MHz": 0.765, "highest_NQR_line_MHz": 0.386}}}, "ground_state": {"method": "r²SCAN", "program": "dft", "energy_above_hull_meV_per_atom": 45, "magnetic_order": "ferromagnetic"}, "notes_on_the_results": {"notes": ["By Löwdin's projections, B's p orbital along the axis of Vzz holds 0.82 electrons, and the two across it 1.03 each on average. These counts move charge from anions to cations, so they compare only between sites with like neighbours, and to about 0.03 electron. In our tests such counts followed large changes of a gradient, but not always those of about 10%.", "At Fe and Co, a coarser mesh of k-points may change the gradient by up to a quarter, or by 0.04 × 10²¹ V/m² where it is small.", "Where the asymmetry is near 1, Vzz's sign and axis say little."]}, "run_times": {"this_property": ["r²SCAN single point with electric field gradients, 2 runs (6 atoms, spin-polarised): 37 s (3,240 k-points) and 39 s (20×20×20 k-mesh) on 16 vCPUs.", "r²SCAN single point (6 atoms, 12×12×12 k-mesh, spin-polarised): 50 s on 4 vCPUs (AMD EPYC).", "Together these used 24 vCPU-minutes."]}}